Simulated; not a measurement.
{"formula": "RbSn2Cl5", "space_group": "I4/mcm", "property": "spin–orbit splittings at the band edges", "method": {"name": "r²SCAN with spin–orbit coupling", "program": "dft", "known_error": "In our tests on 11 semiconductors with no atom heavier than tellurium, r²SCAN's split-off energies were typically 5% under the measured ones (in Carrier and Wei, arXiv:cond-mat/0403409), while its gaps are usually too narrow, and its spin splittings have had only one test against measurement (Sakano et al., arXiv:1205.3005)."}, "notes": ["The bands, and so the gap, were made self-consistent with spin–orbit coupling, with no atom moved.", "The crystal has an inversion, which with time reversal keeps every level twofold, so no band's spins are split.", "Coordinates of k are in the reciprocal axes of the conventional cell.", "The remaining notes are on the crystal's structure and ground state.", "The gap of a halide in r²SCAN+rVV10 is typically 25 to 35% too narrow, by our tests."], "structure": {"cell": {"a": 7.99, "c": 14.056}, "sites": [["Rb", "4a", 0, 0, 0.25], ["Sn", "8h", 0.1751, 0.6751, 0], ["Cl", "4c", 0, 0, 0], ["Cl", "16l", 0.1669, 0.6669, 0.3665]], "relaxed_in": "r²SCAN+rVV10", "starting_structure": "a calculated one from the Materials Cloud three-dimensional crystals database, as copied in the data set Massive Atomic Diversity"}, "values": {"r²SCAN_gap_without_the_coupling_eV": 3.23, "r²SCAN_gap_with_the_coupling_eV": 3.17, "valence_top_at": "near k = (0.33, 0.33, 1)", "conduction_bottom_at": "zone-boundary point k = (0, 0, 1)", "valence_spin_splitting_meV": 0, "valence_spin_splitting_coefficient_α_eV_Å": 0, "conduction_spin_splitting_meV": 0, "conduction_spin_splitting_coefficient_α_eV_Å": 0}, "ground_state": {"method": "r²SCAN+rVV10", "program": "dft", "energy_above_hull_meV_per_atom": 0, "magnetic_order": "none"}, "notes_on_the_results": {"notes": ["Without the coupling, neither edge is a threefold level that lies clear of the other bands, so no split-off energy is given."]}, "run_times": {"this_property": ["r²SCAN single point, 2 runs (16 atoms): 8 s (3×3×3 k-mesh) and 13 s (5×5×5 k-mesh) on 4 vCPUs (AMD EPYC).", "r²SCAN single point with band energies, 2 runs (16 atoms, 3×3×3 k-mesh): 8 s (bands at 42 k-points) and 10 s (bands at 32 k-points) on 16 vCPUs (AMD EPYC).", "r²SCAN single point with band energies (16 atoms, 3×3×3 k-mesh, bands at 10 k-points): 10 s on 4 vCPUs (AMD EPYC).", "r²SCAN+SOC single point with band energies (16 atoms, 3×3×3 k-mesh, with a search for the band edges over many further k-points): 13 s on 16 vCPUs (AMD EPYC).", "Together these used 10 vCPU-minutes."]}}